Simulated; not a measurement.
{"formula": "AgCuHgSiSe4", "space_group": "I-4", "property": "point defect", "of": {"defect": "Sr on Ag's site"}, "method": {"name": "HSE06 supercell at one k-point, with the atoms held where r²SCAN left them after a search in PBEsol, and corrected for its size", "program": "VASP 6.6.1, with our DFT code for the band gap and the permittivities, and pydefect 0.10.1 for the correction", "known_error": "Twenty donors' levels were 0.13 eV from measured ones on average, but the eight deeper than 0.1 eV were 0.3 off and the worst 1.2."}, "notes": ["A shallow level's depth isn't the hybrid's own, since the model takes its mass and permittivity from the study in r²SCAN.", "The remaining notes are on the crystal's structure and ground state.", "r²SCAN puts Cu's and Ag's filled d levels too high, so such a compound's gap is typically 0.6 to 1.1 eV too narrow, and can close."], "caution": "Some of these results are doubtful; see the notes after them.", "structure": {"cell": {"a": 5.864, "c": 11.209}, "sites": [["Ag", "2a", 0, 0, 0], ["Cu", "2b", 0, 0, 0.5], ["Hg", "2c", 0, 0.5, 0.25], ["Si", "2d", 0, 0.5, 0.75], ["Se", "8g", 0.2034, 0.2641, 0.6251]], "relaxed_in": "r²SCAN", "starting_structure": "a calculated one from the Open Quantum Materials Database"}, "values": {"host_band_gap_eV": 0.85, "stable_charges": [1, 0], "further_charges_may_be_stable": true, "transition_levels": [{"charges": "+1/0", "above_valence_band_eV": 0.85, "below_conduction_band_eV": 0.0, "kind": "shallow donor"}]}, "ground_state": {"method": "r²SCAN", "program": "our DFT code", "energy_above_hull_meV_per_atom": 8, "magnetic_order": "none"}, "notes_on_the_results": {"notes": ["Charges from +1 to −1 were calculated, in a supercell of 48 atoms whose images lie 10.8 Å apart. There, at one mean-value k-point, away from Γ, VASP relaxed seven defect structures with PBEsol, and then, with r²SCAN, the best at each charge that the defect held. A relaxation stops, often at its first step in the second functional, once it is predicted to gain under 4 meV more in the first or 8 meV in the second, and that gain is counted. One that runs out of steps may have up to 50 meV left. The size correction (after Kumagai and Oba) uses a static permittivity of 11.9 to 18.4 by axis, from our DFT code's perturbation theory with r²SCAN. That functional gives this crystal a direct gap of only 0.17 eV, so the permittivity is a rough one, from a coarse k-mesh that avoids the points of high symmetry.", "VASP then ran HSE06 on two of the defect's structures and on the perfect cell, with the atoms held. Those are the states that were stable in r²SCAN or might become so, and the hybrid hasn't tested any other charge. The valence-band top is the perfect cell's highest level, moved by r²SCAN's step from its k-point to the true top, and the gap of 0.8 eV is HSE06's by our DFT code. These values leave out spin–orbit coupling, which narrows the ground state's gap by 0.04 eV.", "As the Fermi level rises through the gap, the defect's charge goes from +1 to 0. (+1/0) is shallow: no deeper state of its electron was found, and a hydrogen-like model with a calculated band mass of 0.095 free-electron masses binds it by under 0.01 eV. No negative state was found to be stable in the gap.", "Counting from the valence-band top, the study from r²SCAN's energies, in the same gap, has (+1/0) shallow, under 0.01 eV from the conduction-band bottom by a hydrogen-like model.", "At a charge of +1, it has 4 Se at 2.93 Å, where Ag had 4 Se at 2.63 Å.", "In HSE06 some of the charge is in a band at a charge of 0, so that state is left out.", "At a charge of −1 the extra electrons spread widely from each of the search's usual starting structures that settled in PBEsol, whose conduction band lies too low. So three distorted starting structures were relaxed again at a k-point where that band lies 0.61 eV higher. None gave a settled structure with those electrons localised in the gap. A DX centre isn't ruled out.", "These further numbers aren't settled. A state at a charge of 0 isn't counted, since some of the charge is in a band. If it is counted, then by HSE06's own states, at +1 and 0, (+1/0) lies 0.49 eV inside the conduction band. The energy of so spread an electron depends on the cell. At its one k-point, the perfect crystal's lowest empty level lies 0.75 eV above the conduction-band bottom, and the electron gains up to 0.11 eV by exchange with itself.", "With so narrow a gap in r²SCAN the bands are far from parabolic, so the band mass is rough, and so is a shallow level's depth. Only the nearest neighbours are listed, so longer bonds may be left out."]}, "run_times": {"this_property": ["Our DFT code, r²SCAN single point (8 atoms, 4×4×4 k-mesh): 10 s on 4 vCPUs (AMD EPYC).", "Our DFT code, HSE06 single point with band energies, 2 runs (8 atoms, 75 k-points): 58 s (bands at 2 k-points) and 87 s (bands at 3 k-points) on 16 vCPUs (AMD EPYC).", "Our DFT code, HSE06 single point (8 atoms, 75 k-points): 43 s on 16 vCPUs (AMD EPYC).", "Our DFT code, r²SCAN single point with band energies (8 atoms, 5×5×5 k-mesh, bands at 4 k-points): 13 s on 4 vCPUs (AMD EPYC).", "Our DFT code, r²SCAN DFPT permittivity and Born charges with their ground state (8 atoms, 4×4×4 k-mesh): 3.9 min on 16 vCPUs (AMD EPYC).", "Our DFT code, r²SCAN DFPT Γ-point phonons with their ground state (8 atoms, 4×4×4 k-mesh): 9.1 min on 16 vCPUs (AMD EPYC).", "pydefect, finite-size charge corrections, 7 runs: 2 to 3 s each on 4 vCPUs, summing to 16 s.", "Its runs, timed or not, include those on the perfect crystal, and the semilocal search for the defect's structures."]}}